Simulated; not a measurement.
{"formula": "BaPrMn2O5", "space_group": "P4/mmm", "property": "magnetic moments under pressure", "method": {"name": "r²SCAN+U (U = 1.7 eV on Mn), from cells of slightly less and more volume with the shape and atoms relaxed, at 0 K", "program": "our DFT code", "known_error": "In our tests of r²SCAN on three strongly magnetic metals, the net moment's fall with pressure was within 12% of the measured one in two of them, but three times too small in YFe₂, and in 29 crystals whose d ln m/d ln V was 1 or more, another meta-GGA found no magnetic order in half, and typically differed by a factor of two in the rest; none of those tests used our PAW files with 4f in the core."}, "notes": ["The remaining notes are on the crystal's structure and ground state.", "Pr is calculated as trivalent, with its 4f electrons held in the core, so their moment and levels are left out. Its PAW file is pslibrary's, regenerated with an added f projector that was set by agreement with VASP.", "r²SCAN+U can choose the wrong magnetic order, or give one to a crystal that really has none."], "caution": "The crystal's structure or ground state is in some doubt; see the notes after the results.", "structure": {"cell": {"a": 3.992, "c": 7.743}, "sites": [["Ba", "1a", 0, 0, 0], ["Pr", "1b", 0, 0, 0.5], ["Mn", "2h", 0.5, 0.5, 0.2596], ["O", "1c", 0.5, 0.5, 0], ["O", "4i", 0, 0.5, 0.3033]], "relaxed_in": "r²SCAN+U (U = 1.7 eV on Mn)", "starting_structure": "a calculated one from the Materials Project"}, "values": {"log_moment_slope_with_log_volume": 0.25, "hydrostatic_bulk_modulus_GPa": 125}, "ground_state": {"method": "r²SCAN+U", "program": "our DFT code", "energy_above_hull_meV_per_atom": 0, "magnetic_order_without_4f_moments": "antiferromagnetic", "kind_of_order_is_decided_in_this_method": false}, "notes_on_the_results": {"notes": ["With 2% less and more volume (steps of 0.02 in ln V), and the shape and atoms relaxed, in the same magnetic order, the pressure changes by +2.60 and −2.41 GPa, which is a bulk modulus of 125 GPa. Each 1% of volume changes a by 0.24% and c by 0.53%.", "The integral of the spin density's size, which is 1.00 μB per atom, changes by −0.51% when squeezed and by +0.51% when stretched, so d ln m/d ln V is 0.25.", "The remaining notes are on the crystal's structure and ground state.", "The Mn ions lie on a symmetry axis and, by a rough count from the net moment, may have their d level partly filled, and no run started from a Jahn–Teller distortion that alternates from ion to ion. So r²SCAN+U could have missed a gap that needs such a distortion, or an order of the orbitals or charges.", "The crystal comes out as a metal with its U, which suits insulators: a U favours moments, and an order of charges or orbitals that would open a gap can be missed."]}, "run_times": {"this_property": ["Our DFT code, r²SCAN+U relaxation in a fixed cell, 5 runs (9 atoms, 810 k-points, spin-polarised): from 22 s (2 steps) to 41 s (4 steps) on 16 vCPUs (AMD EPYC), summing to 2.7 min."]}}